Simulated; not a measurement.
{"property": "binding of a point defect to a dislocation", "host": "GaAs", "host_structure": "zinc-blende", "dislocation": "30° Shockley partial", "burgers_vector": "1/6⟨112⟩, 2.31 Å long", "line": "⟨110⟩", "glide_plane": "{111}", "core": "As core", "form": "glide set, with its core atoms paired along the line", "defect": "Bi in place of As", "series": ["Substitutes for As, and its vacancy, at the 30° Shockley partial (As core) in GaAs, by defect", "Bi in place of As at the dislocations of GaAs, by dislocation"], "definition": "The defect's energy in the perfect crystal less that at its best place found at the core, each over the same cell without it, so that a positive value means attraction. The defect is defined by the atoms added and removed, and may take any shape. The main value has the Fermi level at the middle of each method's own gap, and on each side the charge that HSE06 makes stable there, among those found. The cores' own bands keep their filling.", "cell": "A periodic cell of 576 atoms, 16.0 Å long along the line, has two straight dislocations of opposite sign, joined by a ribbon of intrinsic stacking fault. Each lies 19 Å from the nearest other, and the cell was strained to cancel its mean stress, except along the line. The two cores are chemically unlike, and can carry opposite charges, which shifts each one's electrostatic potential. One dislocation takes the defect.", "method": "Plane-wave PAW DFT in our DFT code, at 0 K, with no vibrations or spin–orbit coupling. Every run has a cutoff of 330 eV (the middle of its fade, and below the program's default for many elements), with our DFT code's larger frozen core for As, and Gaussian smearing of 0.01 eV. r²SCAN relaxed the structures, at its own lattice. The values in HSE06 and a dielectric-dependent r²SCAN hybrid (8.6% exact exchange, which is 1/ε∞ in r²SCAN) are single points on those. Each supercell's energy follows our DFT code's search for lower electronic states, magnetic ones included. The reference is a perfect supercell of 576 atoms with the same length along the line. Forces are under 0.02 eV/Å, at the k-point (¼, ¼, ¼). Charged cells have Kumagai and Oba's correction, with r²SCAN's static permittivity (a mean of 13.7), and the two cells are aligned by the potential at the atoms farthest from the cores. A charge counts only where our own test finds its carriers bound to the defect, and not spread through the cell or along a core. A carrier that only a hybrid's own relaxation would trap is missed.", "search": "At the core the learned potential PET-MAD made 62 relaxations, from unlike sites and from random leaps. At each charge of the main search another learned potential relaxed 41 starts. DFT relaxed 13 structures: the lowest of those and some sites picked for their strain or bonding, and at other charges its own lowest and some with a bond opened. The perfect crystal was searched likewise, with 3 in DFT.", "known_errors": "This kind of calculation missed its small check against measurements. In Si, r²SCAN binds neutral O 44% and neutral B 90% more strongly than measured, and neutral Au 53% more weakly, though measurements average over sites. A weaker check of sites, mostly against images of nitride alloys, passed with 9 of 10: in eight cases in GaN, AlN and diamond (four from one experiment) r²SCAN puts the solute on the observed side of the core, as its size alone would, and in GaN it picks the dislocation that gathers more Al, but not the one that gathers more Mg. Binding energies in other hosts, and the charge levels, are unchecked. In 15 repeats, a cell with 1.8 times the atoms changed r²SCAN's binding by 0.025 eV (3%) on average, and by up to 0.08 eV (20%) for a charged dopant in GaAs. In 5, a longer line changed it by 0.016 eV (1%) on average. In 29 random cases, two searches from different seeds, one twice as wide and neither with exchanges of atoms, gave main values within 0.05 eV in 25. For a vacancy and an interstitial in SiC they differed by 0.6 and 0.7 eV (19 and 66%). In 6 cases the energy at some charge differed by over 0.1 eV, so the other charges and the levels are less sure. On 67 bindings in 14 semiconductors, r²SCAN in VASP differed by 0.024 eV (2%) on average, and at most by 0.18 eV (43%), for Cu in InP. That leaves out five in which VASP ended in another spin state, and those in which it gave no value. In 58 tests of r²SCAN, PBEsol and RPBE on small cells, these settings gave forces within 0.5% of those at 600 eV with the default cores.", "charge": {"at_the_core": 0, "in_the_perfect_crystal": 0}, "binding_energy_eV": {"r²SCAN": 0.39, "HSE06": 0.36, "dielectric-dependent r²SCAN hybrid": 0.38}, "by_charge": {"+2": {"r²SCAN at the core": "leaves holes in a band", "r²SCAN in the perfect crystal": "leaves holes in a band"}, "0": {"r²SCAN at the core": "3 Ga + 1 As at 2.63–2.79 Å, 0.0 μB", "r²SCAN in the perfect crystal": "4 Ga at 2.64 Å, 0.0 μB", "binding_eV": {"r²SCAN": 0.39, "HSE06": 0.36}}, "−1": {"r²SCAN at the core": "3 Ga + 1 As at 2.63–2.82 Å, 1.0 μB", "r²SCAN in the perfect crystal": "not calculated"}, "−2": {"r²SCAN at the core": "3 Ga + 1 As at 2.63–2.86 Å, 0.0 μB", "r²SCAN in the perfect crystal": "leaves electrons in a band"}}, "charge_levels": {"about": "Transitions between the charges that count, in eV above the perfect crystal's valence edge, so with no shallow, hydrogen-like ones. HSE06 has only the charges that r²SCAN makes stable in or near its gap, at the core or in the crystal. The core's are given only within the window in which the clean core stays neutral, as judged by the clean array's bands and by opening a bond to trap two carriers.", "r²SCAN": {"crystal's_gap": 0.96, "in_the_perfect_crystal": "none found", "window": [0.1, 0.65], "at_the_core": {"0/−2": 0.6}, "binding_eV_with_the_Fermi_level_at_the_window's_ends": [0.39]}, "HSE06": {"crystal's_gap": 1.36, "in_the_perfect_crystal": "none found", "window": [0.12, 0.93], "at_the_core": {"0/−2": 0.88}, "binding_eV_with_the_Fermi_level_at_the_window's_ends": [0.36]}}, "by_place": {"about": "r²SCAN's binding at each unlike place that it relaxed, with the charge 0 there and in the perfect crystal.", "columns": ["x from the core's middle (Å)", "y", "the clean site's volume (% over the crystal's)", "nearest atoms", "binding (eV)"], "rows": [[-0.3, -1.0, 4.6, "3 Ga + 1 As at 2.63–2.79 Å", 0.39], [-0.2, -1.0, 5.3, "3 Ga + 1 As at 2.63–2.79 Å", 0.39], [-1.9, 2.4, 6.4, "4 Ga at 2.67–2.70 Å", 0.31], [9.7, 9.0, 0.1, "4 Ga at 2.64–2.65 Å", 0.01, "between the dislocations"], [1.0, -4.3, -4.8, "4 Ga at 2.60–2.63 Å", -0.29]]}, "structures_in_r²SCAN": {"about": "Of the main states. Atoms are given in Å from the guest, with z along the line, and at the core y normal to {111}. The crystal's nearest neighbours are 2.45 Å apart. A Löwdin charge depends on its basis, and suits only a comparison of the two places.", "clean_core": {"period_ang": 8.02, "in_8.02_ang_of_line": {"rings_of_3_4_5_or_7_atoms": {"5": 3}, "atoms_without_their_four_usual_neighbours": {"As bonded to 1 As and 3 Ga": 2}}, "shortest_and_longest_bonds_ang": {"Ga–As": [2.4, 2.56], "As–As": [2.53, 2.53]}, "least_and_greatest_bond_angle_deg": [91, 124]}, "at_the_core": {"ang_from_the_core's_middle": 1.0, "side": "the extra half-plane's (compressed)", "clean_site's_Voronoi_volume_percent_over_the_crystal's": 4.6, "clean_site's_neighbours": {"As": 1, "Ga": 3}, "electron's_potential_energy_at_the_clean_site_over_the_far_atoms'_eV": -0.57, "nearest_atoms": "3 Ga + 1 As at 2.63–2.79 Å", "ang_off_its_site": 0.14, "host_atoms_that_moved_over_0.3_bonds": 0, "Lowdin_charge_e": 0.33, "moment_added_to_the_cell_muB": 0.0, "atoms": ["Bi 0.00 0.00 0.00", "Ga -2.37 1.13 -0.17", "Ga 0.04 -2.61 -0.55", "Ga 2.31 1.04 -0.93", "As 0.08 -0.04 2.79", "As 3.49 0.14 1.04", "As 1.27 -3.33 1.39", "As -3.38 0.16 1.81", "Ga 2.27 0.97 2.99", "As -3.14 0.15 -2.31", "As -1.77 3.49 0.17", "As -2.29 -3.24 -0.41", "Ga 0.06 -2.43 3.33", "As 1.94 3.43 -1.42", "Ga 0.66 4.17 0.50", "As 1.18 -3.15 -2.66", "Ga -2.00 1.00 3.69", "Ga 3.49 -2.33 1.18", "Ga -3.38 -2.32 1.62"]}, "in_the_perfect_crystal": {"nearest_atoms": "4 Ga at 2.64 Å", "ang_off_its_site": 0.0, "host_atoms_that_moved_over_0.3_bonds": 0, "Lowdin_charge_e": 0.2, "moment_added_to_the_cell_muB": 0.0, "relaxation_volume_from_the_cell's_pressure_ang3": 15.7, "atoms": ["Bi 0.00 0.00 0.00", "Ga -1.25 0.88 2.15", "Ga -1.25 0.88 -2.15", "Ga 0.00 -2.64 0.00", "Ga 2.49 0.88 0.00", "As 0.00 0.00 4.05", "As 0.00 0.00 -4.05", "As 3.52 0.00 2.03", "As 1.17 -3.32 2.03", "As 3.52 0.00 -2.03", "As 1.17 -3.32 -2.03", "As 2.35 3.32 0.00", "As -2.35 -3.32 0.00", "As -3.52 0.00 -2.03", "As -1.18 3.32 -2.03", "As -1.18 3.32 2.03", "As -3.52 0.00 2.03"]}}, "run_times": ["r²SCAN relaxation of the host alone in the dipole's cell, with a search for lower electronic states, in our DFT code (576 atoms): 48 s on one H200.", "a search of a defect's sites and shapes, with the learned potential PET-MAD, 2 runs (576 atoms): 198 to 299 s each on 16 vCPUs (AMD EPYC).", "r²SCAN relaxation of the defect in the dipole's cell, with a search for lower electronic states, in our DFT code, 13 runs (576 atoms): 47 to 104 s each on one H100.", "relaxations with a learned potential, and not DFT, 7 runs (576 atoms): 4 to 9 s each on one shared H100.", "r²SCAN relaxation of the host after the guest has left, in the dipole's cell, with a search for lower electronic states, in our DFT code (576 atoms): 50 s on one H100.", "HSE06 single point of the defect in the dipole's cell, with a search for lower electronic states, in our DFT code, 3 runs (576 atoms): 99 to 116 s each on one H100.", "HSE06 single point of the host alone in the dipole's cell, with a search for lower electronic states, in our DFT code (576 atoms): 93 s on one H100.", "r²SCAN relaxation of carriers that the clean core traps, in the dipole's cell, with a search for lower electronic states, in our DFT code (576 atoms): 52 s on one H200.", "r²SCAN relaxation of carriers that the clean core traps, in the dipole's cell, with a search for lower electronic states, in our DFT code (576 atoms): 54 s on one H100.", "HSE06 single point of carriers that the clean core traps, in the dipole's cell, with a search for lower electronic states, in our DFT code (576 atoms): 89 s on one H200.", "dielectric-dependent r²SCAN hybrid single point of the defect in the dipole's cell, with a search for lower electronic states, in our DFT code (576 atoms): 128 s on one H100.", "dielectric-dependent r²SCAN hybrid single point of the host alone in the dipole's cell, with a search for lower electronic states, in our DFT code (576 atoms): 113 s on one H200.", "r²SCAN relaxation of the host alone in the perfect supercell, with a search for lower electronic states, in our DFT code (576 atoms): 41 s on one H100.", "r²SCAN relaxation of the defect in the perfect supercell, with a search for lower electronic states, in our DFT code, 3 runs (576 atoms): 45 to 57 s each on one H200.", "HSE06 single point of the defect in the perfect supercell, with a search for lower electronic states, in our DFT code (576 atoms): 88 s on one H200.", "HSE06 single point of the host alone in the perfect supercell, with a search for lower electronic states, in our DFT code (576 atoms): 87 s on one H200.", "dielectric-dependent r²SCAN hybrid single point of the defect in the perfect supercell, with a search for lower electronic states, in our DFT code (576 atoms): 126 s on one H100.", "dielectric-dependent r²SCAN hybrid single point of the host alone in the perfect supercell, with a search for lower electronic states, in our DFT code (576 atoms): 114 s on one H200."]}